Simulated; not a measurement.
{"series": "Cu in place of Sc at the grain boundaries of Al3Sc (L12)", "what_changes": "the boundary", "about": "These values are gathered from the members' own records, and the series may have further members that aren't given here. A pair of members is compared in the methods that have both. The methods disagree on it if two put it in opposite orders, each by more than any stated margin, and it's otherwise too close to tell if one is within that margin. Signs are counted likewise. A percentage is null where the mean size is within the margin. Agreement between methods doesn't show that they're right.", "quantities": [{"quantity": "segregation energy, in eV: the guest's lowest form at the boundary less its lowest in the bulk, so negative where it's bound", "methods_and_checks": ["r²SCAN relaxations, from a learned potential's search, with the other methods as single points on those structures, scaled to their own lattices. They're at 0 K, with one guest in a small periodic cell. A guest is kept to its named sort of site, in the bulk too, though it may prefer another. In our tests on 6 cases in conducting compounds, twice the area moved the lowest segregation energy by 0.03 eV on average (3% of the mean size, and at most 0.05 eV), and the change in the work of separation by 0.02 eV on average (2% of the mean size, and at most 0.03 eV). Harder searches on other potentials found a form over 0.05 eV lower, in the bulk or at the boundary, in 1 of 20 random cases, and on the faces in 1 of 20. The wider cells were of NiAl, RuAl and TiN, the searches were in those, ZrN and TaN, and neither had a silicide or an antisite. Too few measurements could be compared to pass or fail our segregation energies in conducting compounds. Against the only one, a loosely measured free energy in NiAl, r²SCAN bound the guest too strongly, by 438% of the measured size."], "members": [{"member": "Σ11 (113)[1-10] symmetric tilt boundary", "r²SCAN": -1.12, "PBEsol": -1.0, "RPBE": -0.92}, {"member": "Σ5 (210)[001] symmetric tilt boundary", "r²SCAN": -1.24, "PBEsol": -1.12, "RPBE": -1.01}, {"member": "Σ3 (112)[1-10] symmetric tilt boundary", "r²SCAN": -1.48, "PBEsol": -1.41, "RPBE": -1.25}, {"member": "Σ5 (310)[001] symmetric tilt boundary", "r²SCAN": -1.01, "PBEsol": -0.91, "RPBE": -0.8}], "agreement": {"margin": 0.05, "all methods": {"on_each_member's_sign": {"agree": 4, "disagree": 0}, "on_each_pair's_order": {"agree": 6, "disagree": 0}}, "PBEsol against r²SCAN": {"on_each_member's_sign": {"agree": 4, "disagree": 0}, "on_each_pair's_order": {"agree": 6, "disagree": 0}, "mean_difference": 0.103, "mean_absolute_difference_as_percent_of_the_mean_size": 8.5, "mean_absolute_difference_in_changes_between_members_as_percent_of_their_mean_size": 11.1}, "RPBE against r²SCAN": {"on_each_member's_sign": {"agree": 4, "disagree": 0}, "on_each_pair's_order": {"agree": 6, "disagree": 0}, "mean_difference": 0.217, "mean_absolute_difference_as_percent_of_the_mean_size": 17.9, "mean_absolute_difference_in_changes_between_members_as_percent_of_their_mean_size": 7.2}}}, {"quantity": "change in the ideal work of separation, in eV for each guest, when the boundary is parted into two free faces, with the guest in its lowest form on or just under either face", "methods_and_checks": ["r²SCAN relaxations, from a learned potential's search, with the other methods as single points on those structures, scaled to their own lattices. They're at 0 K, with one guest in a small periodic cell. A guest is kept to its named sort of site, in the bulk too, though it may prefer another. In our tests on 6 cases in conducting compounds, twice the area moved the lowest segregation energy by 0.03 eV on average (3% of the mean size, and at most 0.05 eV), and the change in the work of separation by 0.02 eV on average (2% of the mean size, and at most 0.03 eV). Harder searches on other potentials found a form over 0.05 eV lower, in the bulk or at the boundary, in 1 of 20 random cases, and on the faces in 1 of 20. The wider cells were of NiAl, RuAl and TiN, the searches were in those, ZrN and TaN, and neither had a silicide or an antisite. Too few measurements could be compared to pass or fail our changes to cohesion in conducting compounds. r²SCAN had the right sign for 0 of 2 guests that mechanical tests find to strengthen NiAl's boundaries, or for 2 of 2 with the guest left where the cut finds it. No other compound was checked."], "members": [{"member": "Σ11 (113)[1-10] symmetric tilt boundary", "r²SCAN": -0.18, "PBEsol": -0.26, "RPBE": -0.17}, {"member": "Σ5 (210)[001] symmetric tilt boundary", "r²SCAN": 0.16, "PBEsol": 0.07, "RPBE": 0.12}, {"member": "Σ3 (112)[1-10] symmetric tilt boundary", "note": "In r²SCAN, on the faces, the cell without the guest is magnetic, which may be an artefact. ", "r²SCAN": -0.92, "PBEsol": -0.93, "RPBE": -0.75}, {"member": "Σ5 (310)[001] symmetric tilt boundary", "r²SCAN": -0.49, "PBEsol": -0.59, "RPBE": -0.56}], "agreement": {"margin": 0.05, "all methods": {"on_each_member's_sign": {"agree": 4, "disagree": 0}, "on_each_pair's_order": {"agree": 6, "disagree": 0}}, "PBEsol against r²SCAN": {"on_each_member's_sign": {"agree": 4, "disagree": 0}, "on_each_pair's_order": {"agree": 6, "disagree": 0}, "mean_difference": -0.07, "mean_absolute_difference_as_percent_of_the_mean_size": 16.0, "mean_absolute_difference_in_changes_between_members_as_percent_of_their_mean_size": 7.9}, "RPBE against r²SCAN": {"on_each_member's_sign": {"agree": 4, "disagree": 0}, "on_each_pair's_order": {"agree": 6, "disagree": 0}, "mean_difference": 0.0175, "mean_absolute_difference_as_percent_of_the_mean_size": 16.6, "mean_absolute_difference_in_changes_between_members_as_percent_of_their_mean_size": 21.7}}}]}